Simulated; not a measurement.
{"property": "binding energies and charge levels of a defect pair", "host": "β-Ga₂O₃", "formula": "Ga2O3", "space_group": "C2/m", "defect": "C on a site of O next to an interstitial H", "symbol": "C_O–H_i", "method": "The defects' values and the gaps are calculated by DFT, and not measured. The main ones are the hybrid HSE06's, with PBE0's and r²SCAN's beside them where those were obtained. The program is the DFT code, a plane-wave PAW code, at 420 eV, with one mean-value k-point in each supercell. In every functional the cell is held at r²SCAN's lattice, and the host's sites and the distances between them are r²SCAN's. At each charge r²SCAN relaxed many starts in the small cell (sites, bonds made or broken, spins and random moves), and the best of those in the main cell. HSE06 then relaxed the best few at the charges that might be stable, with further starts where a carrier might settle on one atom. PBE0, whose gap is wider, relaxed HSE06's lowest states again. Charged cells have Kumagai and Oba's correction (Phys. Rev. B 89, 195205), by our own code, with the static permittivity. Band edges are the perfect crystal's in the same functional, a hybrid's from a coarse mesh plus r²SCAN's change to a fine one, and they aren't shifted to the measured gap. As a check of the size, r²SCAN's lowest structures were relaxed again in the large cell. There is no spin–orbit coupling, dispersion term or vibrational energy. Each run's spin is collinear and fixed. Open shells with no net spin were tried only on dangling bonds in a covalent crystal, or where some moments had turned over by themselves. Holes on separate anions were mostly tried only with parallel spins, so their net spin is undecided.", "known_error": "Against 60 measured levels of pairs, most of them in Si and none a deep one in an oxide, this method's HSE06 missed by 0.09 eV on average and by at most 0.42, so close levels or spins may be in the wrong order, and 14 of the 60 came out metastable or at or beyond a band's edge. Against 18 measured binding energies HSE06 missed by 0.21 eV on average and by at most 0.74, nearly always binding too strongly. Other functionals' values weren't checked against measurements. Levels in wide-gap oxides and nitrides are probably less sure, since they move with the share of exact exchange. The large cell moved about 95% of r²SCAN's levels and bindings by 0.09 eV or less, though it tends to move a layered host's further. Searching 61 defects again, with three times the random moves, found a lower state in HSE06 for 5 of them, by 0.2 to 0.5 eV, and at 7 of 183 stable charges.", "definitions": "The two parts are nearest neighbours of their kinds of site, and an interstitial lies beside its partner or on an atom beside it. A binding energy is the separate parts' energy less the pair's, so it's positive where they attract. At a fixed charge the parts share it in the cheapest way that their counted states allow, which may leave a hole (h⁺) or an electron (e⁻) to the crystal. At a given Fermi level each has its own stable charge, and electrons come and go at that level. A neutral defect is the lowest of its neutral state and its charged ones with their carriers given to the crystal, at the band's edge or self-trapped. Each charge has the lowest sites, shape and spin that were found for it, so a level may join states on unlike sites. Levels are thermodynamic. Stable charges, structures and unlabelled values are HSE06's. A level at or just beyond an edge is of a localised state, and may lie inside the real gap, above all where HSE06's is too narrow. Another functional's values are for the same charges, from its own valence band, and may lie outside its own gap. They're left out where no such state was obtained in it, or its lowest isn't counted. A state isn't counted if a carrier has over 30% of its weight spread on the far half of the atoms, so shallow, hydrogen-like levels are missing, and such a donor or acceptor shows as charged across the gap. Nor is one in which the host breaks down at an extreme charge, by joining its anions with more holes than the parts bring or by further atoms leaving their sites, though most that have a milder charge's shape do count, as do most pairs with v_O at +2. Such states weren't searched in full. A state's energy is its cell's less the perfect cell's, with its electrons exchanged at the valence band's top and no reservoir for its atoms. Its nearest atoms are in Å from its middle. An atom's moment is the spin in its share of the cell, which can be a neighbour's dangling bond's. A small v is a vacancy.", "notes_with_values_in_HSE06_unless_they_name_another_method": ["Some of these results are doubtful; see the notes after them."], "band_gap_eV": {"HSE06": 4.18, "PBE0": 4.9, "r2SCAN": 3.03}, "binding_energies": {"at_fixed_charge": [{"reaction": "C_O(+4) + H_i(+1) → C_O–H_i(+5)", "binding_eV": {"HSE06": -1.37, "PBE0": -1.36, "r2SCAN": -1.28, "r2SCAN_in_the_large_cell": -1.35}}, {"reaction": "C_O(+2) + H_i(+1) → C_O–H_i(+3)", "binding_eV": {"HSE06": 0.21, "PBE0": 0.21, "r2SCAN": 0.09, "r2SCAN_in_the_large_cell": 0.09}}, {"reaction": "C_O(0) + H_i(+1) → C_O–H_i(+1)", "binding_eV": {"HSE06": 0.11, "PBE0": 0.11, "r2SCAN": 0.1, "r2SCAN_in_the_large_cell": 0.11}}, {"reaction": "C_O(-2) + H_i(+1) → C_O–H_i(-1)", "binding_eV": {"HSE06": 2.52, "PBE0": 2.53, "r2SCAN": 2.59, "r2SCAN_in_the_large_cell": 2.6}}], "by_fermi_level_in_HSE06": [{"fermi_level": "the host's own trapped hole's", "reaction": "C_O(+5) + H_i(+1) + e⁻ → C_O–H_i(+5)", "doubt": "Undecided, since in HSE06 it would move by +0.5 eV with the rearranged states that aren't counted.", "binding_eV": {"HSE06": -1.65}}, {"fermi_level": "mid-gap", "reaction": "C_O(+4) + H_i(+1) + 2 e⁻ → C_O–H_i(+3)", "binding_eV": {"HSE06": -0.26}}, {"fermi_level": "the conduction band's bottom", "reaction": "C_O(-2) + H_i(+1) → C_O–H_i(-1)", "binding_eV": {"HSE06": 2.52}}], "between_neutral_defects_in_HSE06": {"binding_eV": {"HSE06": 1.5}, "with_their_carriers_in_the_crystal": ["H_i(+1)"]}}, "stable_charges_in_HSE06": [5, 3, 1, -1], "charge_transition_levels": [{"transition": "(+5/+3)", "above_valence_band_eV": {"HSE06": 1.54, "PBE0": 1.93, "r2SCAN": 0.63, "r2SCAN_in_the_large_cell": 0.6}, "below_conduction_band_in_HSE06_eV": 2.65}, {"transition": "(+3/+1)", "above_valence_band_eV": {"HSE06": 2.32, "PBE0": 2.71, "r2SCAN": 1.37, "r2SCAN_in_the_large_cell": 1.36}, "below_conduction_band_in_HSE06_eV": 1.86}, {"transition": "(+1/-1)", "above_valence_band_eV": {"HSE06": 2.62, "PBE0": 3.0, "r2SCAN": 1.68, "r2SCAN_in_the_large_cell": 1.69}, "below_conduction_band_in_HSE06_eV": 1.56}], "levels_of_metastable_charges_between": [{"transition": "(+5/+4)", "above_valence_band_eV": {"HSE06": 1.91, "r2SCAN": 0.94}, "below_conduction_band_in_HSE06_eV": 2.27}, {"transition": "(+4/+3)", "above_valence_band_eV": {"HSE06": 1.16, "r2SCAN": 0.31}, "below_conduction_band_in_HSE06_eV": 3.02}, {"transition": "(+3/+2)", "above_valence_band_eV": {"HSE06": 2.74, "r2SCAN": 1.64}, "below_conduction_band_in_HSE06_eV": 1.44}, {"transition": "(+2/+1)", "above_valence_band_eV": {"HSE06": 1.9, "r2SCAN": 1.09}, "below_conduction_band_in_HSE06_eV": 2.28}, {"transition": "(+1/0)", "above_valence_band_eV": {"HSE06": 2.79, "r2SCAN": 1.64}, "below_conduction_band_in_HSE06_eV": 1.4}, {"transition": "(0/-1)", "above_valence_band_eV": {"HSE06": 2.45, "r2SCAN": 1.72}, "below_conduction_band_in_HSE06_eV": 1.73}], "parts_alone": {"C_O": {"stable_charges_in_HSE06": [5, 4, 0, -1, -2], "charge_transition_levels": [{"transition": "(+5/+4)", "above_valence_band_eV": {"HSE06": 0.52, "PBE0": 0.91, "r2SCAN": -0.32, "r2SCAN_in_the_large_cell": -0.35}, "below_conduction_band_in_HSE06_eV": 3.66}, {"transition": "(+4/0)", "above_valence_band_eV": {"HSE06": 2.3, "PBE0": 2.68, "r2SCAN": 1.34, "r2SCAN_in_the_large_cell": 1.34}, "below_conduction_band_in_HSE06_eV": 1.89}, {"transition": "(0/-1)", "above_valence_band_eV": {"HSE06": 3.69, "PBE0": 4.07, "r2SCAN": 2.6, "r2SCAN_in_the_large_cell": 2.63}, "below_conduction_band_in_HSE06_eV": 0.49}, {"transition": "(-1/-2)", "above_valence_band_eV": {"HSE06": 3.96, "PBE0": 4.36, "r2SCAN": 3.24, "r2SCAN_in_the_large_cell": 3.24}, "below_conduction_band_in_HSE06_eV": 0.22}], "levels_of_metastable_charges_between": [{"transition": "(+4/+3)", "above_valence_band_eV": {"HSE06": 2.46, "PBE0": 2.84, "r2SCAN": 1.39, "r2SCAN_in_the_large_cell": 1.42}, "below_conduction_band_in_HSE06_eV": 1.73}, {"transition": "(+3/+2)", "above_valence_band_eV": {"HSE06": 2.19, "PBE0": 2.58, "r2SCAN": 1.23, "r2SCAN_in_the_large_cell": 1.21}, "below_conduction_band_in_HSE06_eV": 1.99}, {"transition": "(+2/+1)", "above_valence_band_eV": {"HSE06": 2.64, "PBE0": 3.03, "r2SCAN": 1.64, "r2SCAN_in_the_large_cell": 1.64}, "below_conduction_band_in_HSE06_eV": 1.54}, {"transition": "(+1/0)", "above_valence_band_eV": {"HSE06": 1.9, "PBE0": 2.29, "r2SCAN": 1.11, "r2SCAN_in_the_large_cell": 1.1}, "below_conduction_band_in_HSE06_eV": 2.28}]}, "H_i": {"stable_charges_in_HSE06": [1], "charge_transition_levels": [], "levels_at_or_just_beyond_an_edge_in_HSE06": [{"transition": "(+1/-1)", "above_valence_band_eV": {"HSE06": 4.4, "PBE0": 4.79, "r2SCAN": 3.47, "r2SCAN_in_the_large_cell": 3.46}, "below_conduction_band_in_HSE06_eV": -0.21, "below_conduction_band_in_PBE0_eV": 0.12}]}}, "states": [{"method": "HSE06", "charge": 5, "stable_for_fermi_levels_eV": [0.0, 1.54], "net_spin_μB": 0, "structure": "One H lies between the sites, with 1 O at 0.97 Å. One C lies between the sites, with 2 O at 1.28 Å and 1 Ga at 2.08 Å. A 3-fold site of O is empty, 2.53 Å from the H and 1.71 Å from the C. Those two atoms are 3.20 Å apart. Of the host's other atoms, these have drawn apart: O–Ga from 1.94 to 2.74 Å and Ga–O from 1.94 to 3.05 Å.", "energy_eV": {"HSE06": 293.701}, "of_which_Kumagai_Oba_correction_eV": 3.484, "nearest_atoms": ["H -0.68 1.67 0.36", "C -0.06 -1.47 0.23", "O -1.59 1.38 0.53", "O -1.33 -1.39 0.32", "O 0.44 -2.53 -0.28", "O 0.68 2.75 -0.58", "Ga 1.20 -0.29 1.40", "Ga 1.16 1.51 -1.98", "Ga -2.21 1.32 -1.29", "Ga 1.27 -1.77 -2.20", "Ga 1.24 2.83 1.20", "Ga -2.06 2.97 1.91", "O -0.15 2.82 2.47", "Ga 1.33 -3.24 1.54", "O 1.31 -0.15 -3.16", "O -0.73 1.21 -2.39"], "next_state_found": {"method": "HSE06", "higher_by_eV": {"HSE06": 0.19}, "net_spin_μB": 0, "structure": "One C lies between the sites, with 2 O at 1.28 Å and 1 Ga at 2.03 Å. One H lies between the sites, with 1 O at 0.96 Å. A 3-fold site of O is empty, 1.55 Å from the C and 3.13 Å from the H. Those two atoms are 3.03 Å apart. Of the host's other atoms, these have drawn apart: Ga–O from 1.94 to 2.99 Å, O–Ga from 1.94 to 2.65 Å, Ga–O from 1.94 to 2.72 Å and O–Ga from 1.94 to 2.90 Å."}}, {"method": "HSE06", "charge": 4, "stable_for_fermi_levels_eV": null, "net_spin_μB": 1, "structure": "One H lies between the sites, with 1 O at 0.97 Å. One C lies between the sites, with 2 O at 1.37 to 1.39 Å and 1 Ga at 2.01 Å. A 3-fold site of O is empty, 2.51 Å from the H and 1.50 Å from the C. Those two atoms are 3.08 Å apart. Of the host's other atoms, these have drawn apart: O–Ga from 1.94 to 2.65 Å and Ga–O from 1.94 to 2.99 Å. Its largest moments, in μB, are 0.64 on C and 0.10 on O.", "energy_eV": {"HSE06": 295.612}, "of_which_Kumagai_Oba_correction_eV": 2.217}, {"method": "HSE06", "charge": 3, "stable_for_fermi_levels_eV": [1.54, 2.32], "net_spin_μB": 0, "structure": "One C lies between the sites, with 1 H at 1.09 Å, 2 O at 1.44 Å and 1 Ga at 2.00 Å. One H lies between the sites, with 1 C at 1.09 Å, 4 O at 2.05 to 2.19 Å and 2 Ga at 2.44 Å. A 3-fold site of O is empty, 1.38 Å from the C and 1.07 Å from the H. Those two atoms are 1.09 Å apart. Of the host's other atoms, these have drawn apart: Ga–O from 1.94 to 2.73 Å and O–Ga from 1.94 to 2.72 Å.", "energy_eV": {"HSE06": 296.777}, "of_which_Kumagai_Oba_correction_eV": 1.298, "nearest_atoms": ["C 0.46 0.00 -0.59", "H 0.27 0.00 0.48", "O 1.30 -1.13 -0.88", "O 1.30 1.13 -0.88", "Ga -1.11 0.00 -1.83", "O 0.75 -1.50 1.99", "O 0.75 1.51 1.99", "Ga -1.18 -1.71 1.52", "Ga -1.18 1.72 1.52", "Ga 2.16 -1.51 0.79", "Ga 2.16 1.52 0.79", "Ga 2.09 0.00 -2.52", "O -1.28 0.00 2.58", "O 0.20 -0.01 -3.18"], "next_state_found": {"method": "HSE06", "higher_by_eV": {"HSE06": 0.62}, "net_spin_μB": 0, "structure": "One O lies between the sites, with 1 C at 1.26 Å and 2 Ga at 2.00 to 2.52 Å. One H lies between the sites, with 1 O at 0.99 Å. One C lies 0.99 Å from a 3-fold site of O, with 1 O at 1.26 Å and 2 Ga at 2.00 to 2.06 Å. A 3-fold site of O is empty, 1.02 Å from the O, 2.68 Å from the H and 2.19 Å from the C."}}, {"method": "HSE06", "charge": 2, "stable_for_fermi_levels_eV": null, "net_spin_μB": 1, "structure": "One C lies between the sites, with 1 H at 1.09 Å, 1 O at 1.37 Å and 1 Ga at 1.96 Å. One H lies between the sites, with 1 C at 1.09 Å, 3 O at 2.03 to 2.35 Å and 3 Ga at 2.32 to 2.43 Å. A 3-fold site of O is empty, 1.03 Å from the C and 1.04 Å from the H. Those two atoms are 1.09 Å apart. Of the host's other atoms, these have drawn apart: Ga–O from 1.94 to 2.82 Å. Its largest moments, in μB, are 0.56 on C and 0.12 on O.", "energy_eV": {"HSE06": 299.518}, "of_which_Kumagai_Oba_correction_eV": 0.607}, {"method": "HSE06", "charge": 1, "stable_for_fermi_levels_eV": [2.32, 2.62], "net_spin_μB": 0, "structure": "One H lies between the sites, with 1 O at 1.03 Å. One C lies 0.61 Å from a 3-fold site of O, with 1 O at 1.57 Å and 3 Ga at 1.93 to 1.98 Å. Those two atoms are 3.16 Å apart.", "energy_eV": {"HSE06": 301.423}, "of_which_Kumagai_Oba_correction_eV": 0.172, "nearest_atoms": ["H 0.12 -1.55 -0.28", "C -0.12 1.55 0.28", "O -0.05 -1.56 0.74", "O 0.38 -1.50 -1.70", "O 0.22 1.54 -1.26", "Ga 0.88 0.13 1.14", "Ga 0.79 3.08 1.09", "Ga -2.07 1.56 0.58", "Ga 0.95 -3.10 1.22", "Ga -2.20 -1.51 0.56", "Ga -0.59 -3.05 -2.17", "Ga -0.65 0.00 -2.11", "O 2.21 -3.02 -0.13", "O -1.90 -3.03 -0.85", "O -2.00 -0.14 -0.89", "Ga 2.41 -1.49 -1.54", "O 2.27 -0.02 -0.14"], "next_state_found": {"method": "HSE06", "higher_by_eV": {"HSE06": 0.04}, "net_spin_μB": 0, "structure": "One C lies 0.84 Å from a 3-fold site of O, with 1 H at 1.09 Å, 1 O at 1.50 Å and 2 Ga at 1.93 to 2.02 Å. One H lies between the sites, with 1 C at 1.09 Å, 3 O at 2.07 to 2.26 Å and 3 Ga at 2.23 to 2.43 Å. Those two atoms are 1.09 Å apart. Of the host's other atoms, these have drawn apart: Ga–O from 1.94 to 2.88 Å."}}, {"method": "HSE06", "charge": 0, "stable_for_fermi_levels_eV": null, "net_spin_μB": 1, "structure": "One C lies on a 3-fold site of O, with 1 H at 1.08 Å and 3 Ga at 1.91 to 2.09 Å. One H lies between the sites, with 1 C at 1.08 Å, 4 O at 2.22 to 2.60 Å and 5 Ga at 2.39 to 2.63 Å. Those two atoms are 1.08 Å apart. Its largest moments, in μB, are 0.61 on C.", "energy_eV": {"HSE06": 304.208}, "of_which_Kumagai_Oba_correction_eV": 0}, {"method": "HSE06", "charge": -1, "stable_for_fermi_levels_eV": [2.62, 4.18], "net_spin_μB": 0, "structure": "One C lies on a 3-fold site of O, with 1 H at 1.08 Å and 3 Ga at 1.89 to 1.95 Å. One H lies between the sites, with 1 C at 1.08 Å, 4 O at 2.28 to 2.61 Å and 5 Ga at 2.38 to 2.49 Å. Those two atoms are 1.08 Å apart.", "energy_eV": {"HSE06": 306.661}, "of_which_Kumagai_Oba_correction_eV": 0.136, "nearest_atoms": ["C -0.54 0.00 0.06", "H 0.54 0.00 -0.06", "Ga -1.16 0.00 -1.72", "Ga -1.00 1.52 1.17", "Ga -1.01 -1.52 1.18", "O 1.82 -1.53 -1.15", "O 1.82 1.54 -1.15", "Ga 2.21 -1.53 0.65", "Ga 2.22 1.54 0.65", "O 0.93 1.57 1.99", "O 0.93 -1.57 1.99"], "next_state_found": {"method": "HSE06", "higher_by_eV": {"HSE06": 0.09}, "net_spin_μB": 0, "structure": "One H lies between the sites, with 1 C at 1.07 Å and 1 O at 1.79 Å. One C lies on a 3-fold site of O, with 1 H at 1.07 Å and 3 Ga at 1.88 to 1.91 Å. Those two atoms are 1.07 Å apart."}}], "search": {"charges_tried": [-3, -2, -1, 0, 1, 2, 3, 4, 5, 6, 7], "r2SCAN_relaxations_in_the_small_cell": 745, "r2SCAN_relaxations_in_the_main_cell": 70, "HSE06_relaxations": 37}, "host_crystal": {"lattice": "relaxed in r²SCAN", "primitive_cell_Å": ["0.0000 3.0389 0.0000", "-1.3883 0.0000 5.6397", "6.1273 -1.5195 0.0024"], "atoms_Å": ["Ga 0.7000 0.0000 1.6630", "Ga 4.0390 1.5195 3.9792", "Ga 3.9246 0.0000 1.0480", "Ga 0.8144 1.5195 4.5941", "O 1.1667 0.0000 3.4363", "O 3.5723 1.5195 2.2059", "O 2.0360 0.0000 0.3591", "O 2.7030 1.5195 5.2830", "O 5.0319 0.0000 4.2674", "O -0.2929 1.5195 1.3748"], "static_permittivity_in_r2SCAN_xx_yy_zz": [10.2, 10.4, 12.2], "supercells": {"small": {"atoms": 80, "nearest_image_Å": 9.5}, "main": {"atoms": 170, "nearest_image_Å": 12.6, "matrix": [[-2, -2, -1], [-4, 1, 0], [1, -1, -2]], "k_point": [0.23, -0.188, -0.083]}, "large": {"atoms": 340, "nearest_image_Å": 16.3}}}, "notes_on_the_results": {"notes_with_values_in_HSE06_unless_they_name_another_method": ["C_O–H_i(+5) has a charge correction of 3.5 eV, so its energy is less sure.", "C_O–H_i(+5) fits a point charge poorly, so its correction may be off by 0.2 eV, by a rough estimate.", "C_O–H_i(+5) has a state in which atoms of the host have joined or left their sites, which isn't counted, whether the host or a guest holds the further holes. It would lie under the less positive charges for a Fermi level below 1.57 eV. The state that is given lies 0.06 eV above it.", "C_O–H_i(+7) has a state in which atoms of the host have joined or left their sites, which isn't counted, whether the host or a guest holds the further holes. It would lie under the less positive charges for a Fermi level below 1.64 eV.", "C_O(+5) has a charge correction of 3.4 eV, so its energy is less sure.", "C_O(+5) fits a point charge poorly, so its correction may be off by 0.2 eV, by a rough estimate.", "C_O(+2) has more of the host's atoms off their sites than at -2, so its further carriers may be held by the rearranged host as much as by the defect.", "C_O(+6) has a state in which atoms of the host have joined or left their sites, which isn't counted, whether the host or a guest holds the further holes. It would lie under the less positive charges for a Fermi level below 1.61 eV.", "In HSE06 the host traps a hole by itself, 0.24 eV from the band's edge, so a further one that a defect holds no more than 0.05 eV deeper isn't counted."]}, "run_times": ["search of many r²SCAN relaxations, four at a time, in the small cell, 15 runs (80 to 81 atoms): 858 to 2,368 s each on 16 vCPUs (AMD EPYC).", "r²SCAN relaxation, in the main cell, 71 runs: 52 to 470 s each on 8 vCPUs (AMD EPYC, Intel Xeon).", "HSE06 band edges, in the primitive cell (10 atoms): 16 s on 32 vCPUs (AMD EPYC).", "r²SCAN band edges, in the primitive cell, 2 runs (10 atoms): 4 to 44 s each on 32 vCPUs (AMD EPYC).", "HSE06 relaxation, in the main cell, 38 runs: 7 to 32 s each on one H100.", "r²SCAN relaxation, in the large cell: 58 s on 32 vCPUs (AMD EPYC).", "r²SCAN relaxation, in the large cell, 5 runs: 6 to 12 s each on one H100.", "PBE0 relaxation, in the main cell, 6 runs: 6 to 9 s each on one H100.", "PBE0 band edges, in the primitive cell (10 atoms): 13 s on 32 vCPUs (AMD EPYC)."]}